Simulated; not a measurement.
{"formula": "MnAuTe2", "space_group": "R-3m", "property": "Bader charges", "method": {"name": "r²SCAN+rVV10, with Bader's analysis of the density", "program": "our DFT code", "known_error": "In our tests on over 100 crystals, our DFT code's and VASP's mean charges of an element differed by 0.01 e in the median, and by about 0.3 e at most, in perchlorates, where our DFT code's match a calculation with all the electrons."}, "notes": ["A Bader charge is not an oxidation state: in a salt it's usually smaller, and in an alloy it also counts how the atoms share the space.", "Our own script averages the atoms' charges, and gives any maximum of the density on a bond between two like atoms of a non-metal or metalloid to those atoms.", "Electrons between the atoms, as in an electride, count as an atom's unless the density has a maximum there.", "The values leave out spin–orbit coupling.", "The remaining notes are on the crystal's structure and ground state.", "r²SCAN+rVV10 can give a metal moments that are too large, or that the real one lacks, and can choose the wrong order."], "structure": {"cell": {"a": 4.003, "c": 24.509}, "sites": [["Mn", "3a", 0, 0, 0], ["Au", "3b", 0, 0, 0.5], ["Te", "6c", 0, 0, 0.3953]], "relaxed_in": "r²SCAN+rVV10", "starting_structure": "a calculated one from the Alexandria database"}, "values": {"mean_charges_e": {"Mn": 0.94, "Au": -0.16, "Te": -0.39}, "mean_basin_volumes_Å3": {"Mn": 12.7, "Au": 34.0, "Te": 33.3}}, "ground_state": {"method": "r²SCAN+rVV10", "program": "our DFT code", "energy_above_hull_meV_per_atom": 116, "magnetic_order": "antiferromagnetic"}, "run_times": {"this_property": ["Our DFT code, r²SCAN+rVV10 single point with Bader charges (8 atoms, 1,323 k-points, spin-polarised): 86 s on 16 vCPUs (Intel Xeon)."]}}